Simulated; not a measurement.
{"formula": "CaPd2Si", "space_group": "Pnma", "property": "plasma frequency and Fermi velocity", "method": {"name": "r²SCAN", "program": "The DFT code and BoltzTraP2 26.3.1", "known_error": "In our tests on 28 metals, its plasma frequencies missed the measured ones by 13% in the median and were mostly too high, most of all in the magnets Fe and FeSn, at 1.7 and 2.6 times the measured."}, "notes": ["BoltzTraP2 interpolated the bands from 325 irreducible k-points. The sums over the Fermi surface are at 300 K, without spin–orbit coupling. The plasma frequency is Drude's, unscreened. All electrons are taken to have one mean free path λ, which isn't calculated. Correlations that make electrons heavier are left out."], "structure": {"cell": {"a": 7.424, "b": 6.87, "c": 5.538}, "sites": [["Ca", "4c", 0.0241, 0.25, 0.1302], ["Pd", "8d", 0.1678, 0.0532, 0.6047], ["Si", "4c", 0.3745, 0.25, 0.869]], "relaxed_in": "r²SCAN", "starting_structure": "a calculated one from the Open Quantum Materials Database"}, "values": {"plasma_frequency_eV": 3.69, "rms_fermi_velocity_1e5_m_per_s": 5.01, "resistivity_times_mean_free_path_1e-16_ohm_m2": 18.9, "lowest_plasma_frequency_eV": 3.34, "highest_plasma_frequency_eV": 4.28, "resistivity_times_mean_free_path_along_best_axis_1e-16_ohm_m2": 14.7, "resistivity_times_mean_free_path_along_worst_axis_1e-16_ohm_m2": 23.6}, "ground_state": {"method": "r²SCAN", "program": "dft", "energy_above_hull_meV_per_atom": 0, "magnetic_order": "none"}, "notes_on_the_results": {"notes": ["The plasma frequency is 4.28 eV along b, 3.37 along c and 3.34 along a, with a root mean square of 3.69. On their own k-mesh, these sums have 0.37 states per eV and atom at the Fermi level.", "The resistivity times λ is 14.7 × 10⁻¹⁶ Ω m² along b, 20.6 along c and 23.6 along a, with a harmonic mean of 18.9."]}, "run_times": {"this_property": ["r²SCAN single point with band energies, 5 runs (16 atoms, 160 k-points): from 44 s (bands at 60 k-points) to 1.9 min (bands at 320 k-points) on 4 vCPUs (Intel Xeon 6975P-C), summing to 6.8 min.", "BoltzTraP2, band interpolation and Boltzmann transport, 3 runs (16 atoms, 6 bands): from 3 s (60 irreducible k-points) to 3 s (325 irreducible k-points) on 4 vCPUs (Intel Xeon), summing to 9 s.", "Together these used 28 vCPU-minutes."]}}